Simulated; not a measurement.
{"formula": "KTl2InF6", "space_group": "I4/m", "property": "band gap", "method": {"name": "HSE06, without phonons or spin–orbit coupling, but for the values that name the coupling", "program": "dft", "known_error": "In our tests on ten halides of Tl or Pb, HSE06 without spin–orbit coupling missed the measured gap by 0.3 eV on average, either way."}, "notes": ["The change that spin–orbit coupling makes to the gap is from HSE06 made self-consistent with it.", "In our tests on five halides of Tl or Pb, HSE06's gap with the coupling was 0.4 to 1.0 eV narrower than the measured one.", "Coordinates of k are in the reciprocal axes of the conventional cell."], "values": {"band_gap_eV": 5.19, "gap_type": "direct", "valence_top_at": "zone-boundary point k = (0.5, 0.5, 0)", "conduction_bottom_at": "zone-boundary point k = (0.5, 0.5, 0)", "least_direct_gap_eV": 5.19, "band_gap_with_spin_orbit_eV": 5.01, "least_direct_gap_with_spin_orbit_eV": 5.01}, "structure": {"cell": {"a": 6.312, "c": 9.26}, "sites": [["K", "2a", 0, 0, 0], ["Tl", "4d", 0, 0.5, 0.25], ["In", "2b", 0, 0, 0.5], ["F", "4e", 0, 0, 0.2751], ["F", "8h", 0.2059, 0.3508, 0]], "relaxed_in": "r²SCAN", "starting_structure": "a calculated one, made by putting other elements into a structure from the Materials Project or the Crystallography Open Database and relaxing it with the learned potential PET-OMat"}, "ground_state": {"method": "r²SCAN", "program": "dft", "energy_above_hull_meV_per_atom": 0, "band_gap_eV": 4.43, "band_gap_with_spin_orbit_eV": 4.24, "magnetic_order": "none"}, "run_times": {"this_property": ["HSE06 single point with band energies, 2 runs (10 atoms, 3×3×3 k-mesh): 11 s (bands at 1 k-point) and 12 s (bands at 4 k-points) on 16 vCPUs (Intel Xeon).", "HSE06+SOC single point with band energies (10 atoms, 3×3×3 k-mesh, bands at 1 k-point): 48 s on 16 vCPUs (Intel Xeon).", "Together these used 19 vCPU-minutes."]}}